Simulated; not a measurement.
{"formula": "CsCl", "space_group": "Pm-3m", "property": "lattice thermal conductivity", "of": {"temperature_K": 300}, "method": {"name": "the phonons' Boltzmann equation with three-phonon, four-phonon and isotope scattering, and wave-like tunnelling between branches, on forces from r²SCAN+rVV10", "program": "The DFT code, phono3py 4.13 and FourPhonon 1.3, with our own scripts for the force constants", "known_error": "In our test of r²SCAN near 300 K on 7 crystals with such strongly damped phonons, it was typically a factor of 1.4 from the measured value, and mostly too low."}, "notes": ["The conductivity is a mean over directions, for the perfect lattice as it is at 0 K, whether or not that survives to this temperature.", "The force constants were fitted to the forces in 72 randomly displaced supercells, with Born charges found by perturbation theory with r²SCAN.", "The strongest bonds set the cubic forces' share, which says little of a loosely held atom.", "The carriers' medians are weighted by the heat that each mode carries, and that of the free path needn't be the product of the other two. These medians follow whichever modes still carry the heat, so more scattering can raise them.", "Branches are counted from the lowest at each wavevector.", "The phonons' mesh has 9,261 wavevectors, and a listed mode's share of the heat is that of all its equivalent wavevectors together. The modes nearest Γ also stand for the longer waves that the mesh misses, so their shares, and those of the lowest frequencies, depend on the mesh. The four-phonon rates are sampled at random, so the lifetime and share of a mode that is scattered mostly that way can be far off.", "Tunnelling between branches is in the conductivity, and is left out of the shares of the heat and of the medians.", "The grains' walls are taken to scatter every phonon.", "Wavevectors q are in the reciprocal axes of the conventional cell.", "The remaining notes are on the crystal's structure and ground state.", "The gap of a halide in r²SCAN+rVV10 is typically 25 to 35% too narrow, by our tests."], "caution": "Some of these results are doubtful; see the notes after them.", "structure": {"cell": {"a": 4.085}, "sites": [["Cs", "1a", 0, 0, 0], ["Cl", "1b", 0.5, 0.5, 0.5]], "relaxed_in": "r²SCAN+rVV10", "starting_structure": "a measured one from the Crystallography Open Database"}, "values": {"conductivity_W_per_m_K": 1.3, "isotopically_pure_conductivity_W_per_m_K": 1.3, "conductivity_in_100_nm_grains_W_per_m_K": 0.9, "frequency_below_which_heat_is_carried_in_100_nm_grains_cm-1": {"50%": 43, "90%": 82}, "percent_of_heat_by_the_lowest_three_branches_in_100_nm_grains": 90, "lattice_thermal_diffusivity_mm2_per_s": 1.1, "isochoric_heat_capacity_MJ_per_m3_K": 1.19, "heat_carriers": {"median_free_path_nm": 15, "median_speed_km_per_s": 1.6, "median_lifetime_ps": 8.5, "percent_of_heat_capacity_that_carries_half_the_heat": 1.5}, "frequency_below_which_heat_is_carried_cm-1": {"50%": 35, "90%": 72}, "percent_of_heat_by_frequency_cm-1": {"0 to 20": 30, "20 to 40": 28, "40 to 60": 27, "60 to 80": 8, "80 to 100": 1, "100 to 120": 4, "over 120": 3}, "percent_of_heat_by_branch": {"1": 16, "2": 38, "3": 39, "4": 3, "5": 2, "6": 2}, "modes_that_carry_the_most_heat": [{"branch": 3, "at": "q = (1/21, 0, 0)", "equivalent_wavevectors": 6, "frequency_cm-1": 12, "speed_km_per_s": 3.1, "lifetime_ps": 210, "percent_of_heat": 12.3}, {"branch": 2, "at": "q = (1/21, 1/21, 0)", "equivalent_wavevectors": 12, "frequency_cm-1": 10, "speed_km_per_s": 1.8, "lifetime_ps": 200, "percent_of_heat": 6.8}, {"branch": 3, "at": "q = (1/21, 1/21, 0)", "equivalent_wavevectors": 12, "frequency_cm-1": 17, "speed_km_per_s": 3.0, "lifetime_ps": 26, "percent_of_heat": 2.4}, {"branch": 3, "at": "q = (2/21, 1/21, 0)", "equivalent_wavevectors": 24, "frequency_cm-1": 26, "speed_km_per_s": 2.9, "lifetime_ps": 13, "percent_of_heat": 1.8}, {"branch": 3, "at": "q = (2/21, 0, 0)", "equivalent_wavevectors": 6, "frequency_cm-1": 24, "speed_km_per_s": 3.0, "lifetime_ps": 44, "percent_of_heat": 1.7}, {"branch": 2, "at": "q = (2/21, 2/21, 0)", "equivalent_wavevectors": 12, "frequency_cm-1": 20, "speed_km_per_s": 1.7, "lifetime_ps": 76, "percent_of_heat": 1.7}, {"branch": 2, "at": "q = (2/21, 2/21, 1/21)", "equivalent_wavevectors": 24, "frequency_cm-1": 21, "speed_km_per_s": 1.7, "lifetime_ps": 31, "percent_of_heat": 1.3}, {"branch": 3, "at": "q = (1/7, 1/21, 0)", "equivalent_wavevectors": 24, "frequency_cm-1": 37, "speed_km_per_s": 2.8, "lifetime_ps": 11, "percent_of_heat": 1.2}], "heat_capacity_weighted_anharmonic_linewidth_percent_of_frequency": 5.5, "cubic_forces_at_classical_thermal_displacements_percent_of_harmonic": 27, "four_phonon_percent_of_heat_carrying_phonons_scattering": 22, "tunnelling_percent_of_conductivity": 3}, "measured": ["The measured thermal conductivity of the lattice is 1 W/(m K), at room temperature (quoted by Knoop, thesis, 2022).", "Defects scatter too, so a real sample's value tends to lie below a perfect crystal's.", "Measured: thermal conductivity 0.95 W/(m K) (CsCl structure, 298 K).", "Measured: thermal conductivity 1 W/(m K) (300 K)."], "ground_state": {"method": "r²SCAN+rVV10", "program": "dft", "energy_above_hull_meV_per_atom": 0, "magnetic_order": "none"}, "notes_on_the_results": {"notes": ["The conductivity would be 31% higher without four-phonon scattering, and 2% lower in the relaxation-time approximation.", "Our own correction for the longest sound waves, which phono3py's mesh samples poorly, gives 9% of the conductivity.", "Tunnelling isn't calculated again for the mean values without four-phonon scattering, with one isotope of each element and in grains, but is held at 0.04 W/(m K).", "By the fitted force constants, the lowest optical mode at Γ is 107 cm⁻¹, with 79% of its kinetic energy on Cl and 21% on Cs; and the lowest mode of the waves that double the cell, at M, is 41 cm⁻¹, with 100% of its kinetic energy on Cs.", "At 300 K its phonons are strongly damped. Heat then also shifts their frequencies, which is left out, and can change the value by a third or more.", "A separate calculation of its harmonic spectrum, by frozen waves, found no imaginary mode at its own wavevectors."]}, "run_times": {"this_property": ["Drawing of randomly displaced supercells: 1 s on 4 vCPUs (Intel Xeon).", "r²SCAN+rVV10 single point, 64 runs: from 7 s (18 atoms, 6 k-points) to 24 s (24 atoms, 9 k-points) on 4 vCPUs (AMD EPYC), summing to 15 min.", "r²SCAN+rVV10 single point, 12 runs: from 7 s (32 atoms, 6 k-points) to 13 s (28 atoms, 2×2×2 k-mesh) on 16 vCPUs (AMD EPYC), summing to 1.9 min.", "r²SCAN DFPT permittivity and Born charges with their ground state (2 atoms, 128 k-points, further k-points of its own for the field's response): 6 s on 4 vCPUs (AMD EPYC).", "phono3py and FourPhonon, phonon Boltzmann transport with three-phonon scattering and randomly sampled four-phonon processes, after a fit of force constants to given forces (2 atoms, 9,261 three-phonon q-points): 2.9 min on 16 vCPUs (AMD EPYC).", "Together these used 2.3 vCPU-hours."]}}